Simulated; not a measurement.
{"formula": "Pd3Te2Se6", "space_group": "R-3", "property": "band gap", "method": {"name": "HSE06, without phonons or spin–orbit coupling", "program": "dft", "known_error": "In our tests HSE06 closed several narrow gaps, of up to 0.3 eV, and an optical one of 0.75 eV. A zero can also be false where the real crystal has a lower symmetry."}, "notes": ["The calculation keeps the crystal's symmetry, so it could miss a gap that needs orbitals or charges to order, or atoms to pair."], "values": {"band_gap_eV": 0.0, "band_gap_with_spin_orbit_eV": null}, "structure": {"cell": {"a": 9.139, "c": 10.695}, "sites": [["Pd", "9d", 0.5, 0, 0.5], ["Te", "6c", 0, 0, 0.1292], ["Se", "18f", 0.0257, 0.2712, 0.3685]], "relaxed_in": "r²SCAN", "starting_structure": "a calculated one, made by putting other elements into a structure from the Materials Project or the Crystallography Open Database and relaxing it with the learned potential PET-OMat"}, "ground_state": {"method": "r²SCAN", "program": "dft", "energy_above_hull_meV_per_atom": 64, "band_gap_eV": 0.0, "band_gap_with_spin_orbit_eV": 0.0, "magnetic_order": "none"}, "notes_on_the_results": {"notes": ["HSE06 with spin–orbit coupling wasn't run, since so plain a metal would have no gap with it either."]}, "run_times": {"this_property": ["HSE06 single point with band energies (11 atoms, 54 k-points, bands at 5 k-points): 86 s on 16 vCPUs (AMD EPYC).", "HSE06 single point (11 atoms, 54 k-points): 29 s on 16 vCPUs (AMD EPYC).", "Together these used 31 vCPU-minutes."]}}